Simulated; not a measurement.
{"formula": "Mg2ZnAs2", "space_group": "P3m1", "property": "band gap", "method": {"name": "HSE06, without phonons or spin–orbit coupling, but for the values that name the coupling", "program": "dft", "known_error": "In our tests on 150 semiconductors to which it gave 1 to 4 eV, HSE06 missed the measured gap by 0.3 eV on average, and was up to about 1 eV too narrow in ionic ones."}, "notes": ["HSE06's band edges were sought on its k-mesh, at points where the ground state's bands lie at or near their edges, and where its own levels pointed to a narrower gap. So a place that symmetry doesn't fix is usually taken from those bands, and is only rough.", "In our tests on 16 gaps under 4 eV, HSE06 with the coupling was 0.2 eV narrower than measured on average, and it can be 1 eV narrower in an ionic crystal.", "Coordinates of k are in the reciprocal axes of the conventional cell."], "values": {"band_gap_eV": 1.14, "gap_type": "indirect", "valence_top_at": "Γ", "conduction_bottom_at": "near k = (0.43, 0, 0.35)", "least_direct_gap_eV": 1.42, "least_direct_gap_at": "Γ", "band_gap_with_spin_orbit_eV": 1.07}, "structure": {"cell": {"a": 4.142, "c": 6.735}, "sites": [["Mg", "1a", 0, 0, 0], ["Mg", "1b", "1/3", "2/3", 0.3626], ["Zn", "1c", "2/3", "1/3", 0.7362], ["As", "1a", 0, 0, 0.6083], ["As", "1c", "2/3", "1/3", 0.1384]], "relaxed_in": "r²SCAN", "starting_structure": "a calculated one from the Materials Project"}, "ground_state": {"method": "r²SCAN", "program": "dft", "energy_above_hull_meV_per_atom": 9, "band_gap_eV": 0.97, "magnetic_order": "none"}, "notes_on_the_results": {"notes": ["The gap with spin–orbit coupling is HSE06's, less the 0.07 eV that the coupling takes from the gap in r²SCAN on this structure."]}, "run_times": {"this_property": ["HSE06 single point with band energies (5 atoms, 196 k-points, bands at 4 k-points): 15 s on 16 vCPUs (AMD EPYC).", "r²SCAN+SOC single point with band energies (5 atoms, 144 k-points, with a search for the band edges over many further k-points): 7 s on 16 vCPUs (AMD EPYC).", "Together these used 5.9 vCPU-minutes.", "Of these, the runs added for a study of the band edges with spin–orbit coupling (methods run: r²SCAN+SOC) used 1.9 vCPU-minutes.", "A calculation may also rest on runs that weren't added for it."]}}